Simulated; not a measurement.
{"formula": "SrZn2Ti2O7", "space_group": "Imm2", "property": "lattice thermal conductivity", "of": {"temperature_K": 300}, "method": {"name": "the phonons' Boltzmann equation with three-phonon, four-phonon and isotope scattering, and wave-like tunnelling between branches, on forces from r²SCAN", "program": "The DFT code, phono3py 4.13 and FourPhonon 1.3, with our own scripts for the force constants", "known_error": "In our test of r²SCAN near 300 K on 44 crystals that are bonded in three dimensions, it lay typically 13% above single crystals' measured values and 50% above polycrystals', and one in ten was off by a factor of 2."}, "notes": ["The crystal is taken as perfectly ordered, and any mixing of its elements on one kind of site, as in a solid solution, would usually lower the conductivity, and greatly if their masses differ widely.", "The conductivity is a mean over directions, for the perfect lattice as it is at 0 K, whether or not that survives to this temperature.", "The force constants were fitted to the forces in 118 randomly displaced supercells, with Born charges found by perturbation theory with r²SCAN.", "The strongest bonds set the cubic forces' share, which says little of a loosely held atom.", "The carriers' medians are weighted by the heat that each mode carries, and that of the free path needn't be the product of the other two. These medians follow whichever modes still carry the heat, so more scattering can raise them.", "Branches are counted from the lowest at each wavevector.", "The phonons' mesh has 702 wavevectors, and a listed mode's share of the heat is that of all its equivalent wavevectors together. The modes nearest Γ also stand for the longer waves that the mesh misses, so their shares, and those of the lowest frequencies, depend on the mesh.", "Tunnelling between branches is in the conductivity, and is left out of the shares of the heat and of the medians.", "An element's sites are numbered in the order in which the structure lists them.", "Wavevectors q are in the reciprocal axes of the conventional cell.", "The remaining notes are on the crystal's structure and ground state.", "The gap in r²SCAN is typically 20 to 30% too narrow, by our tests."], "structure": {"cell": {"a": 3.667, "b": 16.133, "c": 4.933}, "sites": [["Sr", "2a", 0, 0, 0], ["Zn", "4d", 0, 0.2736, 0.4591], ["Ti", "4d", 0, 0.3876, 0.9656], ["O", "2b", 0, 0.5, 0.8488], ["O", "4d", 0, 0.1179, 0.3637], ["O", "4d", 0, 0.2668, 0.8646], ["O", "4d", 0, 0.3928, 0.3286]], "relaxed_in": "r²SCAN", "starting_structure": "a calculated one from the Alexandria database"}, "values": {"conductivity_W_per_m_K": 5.7, "conductivity_by_axis_W_per_m_K": {"a": 6.9, "b": 5.0, "c": 5.2}, "isotopically_pure_conductivity_W_per_m_K": 5.7, "conductivity_in_100_nm_grains_W_per_m_K": 4.0, "conductivity_by_axis_within_one_100_nm_grain_W_per_m_K": {"a": 5.5, "b": 3.1, "c": 3.6}, "frequency_below_which_heat_is_carried_in_100_nm_grains_cm-1": {"50%": 78, "90%": 297}, "percent_of_heat_by_the_lowest_three_branches_in_100_nm_grains": 62, "lattice_thermal_diffusivity_mm2_per_s": 2.1, "isochoric_heat_capacity_MJ_per_m3_K": 2.65, "heat_carriers": {"median_free_path_nm": 31, "median_speed_km_per_s": 3.5, "median_lifetime_ps": 8.2, "percent_of_heat_capacity_that_carries_half_the_heat": 0.76}, "frequency_below_which_heat_is_carried_cm-1": {"50%": 61, "90%": 210}, "percent_of_heat_by_frequency_cm-1": {"0 to 50": 41, "50 to 100": 33, "100 to 150": 10, "150 to 200": 5, "200 to 250": 3, "250 to 300": 1, "300 to 350": 1, "350 to 400": 1, "over 400": 5}, "percent_of_heat_by_branch": {"1": 25, "2": 29, "3": 20, "4": 4, "5": 3, "6": 2, "7 to 36": 18}, "modes_that_carry_the_most_heat": [{"branch": 2, "at": "q = (0, 1/3, 0)", "equivalent_wavevectors": 2, "frequency_cm-1": 27, "speed_km_per_s": 3.9, "lifetime_ps": 80, "percent_of_heat": 3.4}, {"branch": 3, "at": "q = (0, 0, 1/9)", "equivalent_wavevectors": 2, "frequency_cm-1": 41, "speed_km_per_s": 5.3, "lifetime_ps": 34, "percent_of_heat": 3.0}, {"branch": 3, "at": "q = (0, 1/3, 0)", "equivalent_wavevectors": 2, "frequency_cm-1": 41, "speed_km_per_s": 5.7, "lifetime_ps": 30, "percent_of_heat": 2.7}, {"branch": 3, "at": "q = (0, 1/3, 1/9)", "equivalent_wavevectors": 4, "frequency_cm-1": 62, "speed_km_per_s": 5.7, "lifetime_ps": 16, "percent_of_heat": 2.5}, {"branch": 2, "at": "q = (1/13, 0, 0)", "equivalent_wavevectors": 2, "frequency_cm-1": 29, "speed_km_per_s": 4.0, "lifetime_ps": 52, "percent_of_heat": 2.4}, {"branch": 2, "at": "q = (0, 1/3, 1/9)", "equivalent_wavevectors": 4, "frequency_cm-1": 37, "speed_km_per_s": 3.6, "lifetime_ps": 34, "percent_of_heat": 2.2}, {"branch": 3, "at": "q = (1/13, 1/3, 1/9)", "equivalent_wavevectors": 8, "frequency_cm-1": 79, "speed_km_per_s": 5.6, "lifetime_ps": 8.0, "percent_of_heat": 2.2}, {"branch": 1, "at": "q = (0, 1/3, 0)", "equivalent_wavevectors": 2, "frequency_cm-1": 24, "speed_km_per_s": 3.7, "lifetime_ps": 56, "percent_of_heat": 2.1}], "heat_capacity_weighted_anharmonic_linewidth_percent_of_frequency": 3.0, "cubic_forces_at_classical_thermal_displacements_percent_of_harmonic": 16, "four_phonon_percent_of_heat_carrying_phonons_scattering": 9, "tunnelling_percent_of_conductivity": 9}, "ground_state": {"method": "r²SCAN", "program": "dft", "energy_above_hull_meV_per_atom": 56, "magnetic_order": "none"}, "notes_on_the_results": {"notes": ["The conductivity would be 9% higher without four-phonon scattering, and 1% lower in the relaxation-time approximation.", "Our own correction for the longest sound waves, which phono3py's mesh samples poorly, gives 14% of the conductivity.", "The grains' walls are taken to scatter every phonon. The conductivity in grains includes 0.52 W/(m K) of tunnelling, which was calculated again with the walls' scattering added to the modes' widths. The values by axis within one grain include tunnelling.", "Tunnelling isn't calculated again for the mean values without four-phonon scattering and with one isotope of each element, but is held at 0.52 W/(m K).", "By the fitted force constants, the lowest optical mode at Γ is 111 cm⁻¹, moving the atoms mostly along c, with 59% of its kinetic energy on Zn, 23% on Sr and 13% on O; and the lowest mode of the waves that double the cell, at q = (1/2, 0, 1/2), is 51 cm⁻¹, with 45% of its kinetic energy on O (24% on O2), 38% on Zn and 13% on Sr. A mode can be low because its atoms are heavy, so these shares needn't show which atom is held most loosely.", "A separate calculation of its harmonic spectrum, by frozen waves, found no imaginary mode at its own wavevectors."]}, "run_times": {"this_property": ["Drawing of randomly displaced supercells: 2 s on 4 vCPUs (AMD EPYC).", "r²SCAN single point, 78 runs: from 14 s (48 atoms, 4 k-points) to 33 s (60 atoms, 6 k-points) on 4 vCPUs (AMD EPYC), summing to 29 min.", "r²SCAN single point, 44 runs (60 atoms): from 9 s (8 k-points) to 14 s (2×2×2 k-mesh) on 16 vCPUs, summing to 7.6 min.", "r²SCAN DFPT permittivity and Born charges with their ground state (12 atoms, 72 k-points, further k-points of its own for the field's response): 11 s on 16 vCPUs (AMD EPYC).", "phono3py and FourPhonon, phonon Boltzmann transport with three-phonon scattering and randomly sampled four-phonon processes, after a fit of force constants to given forces (12 atoms, 702 three-phonon q-points): 4.3 min on 16 vCPUs (AMD EPYC).", "Together these used 5.1 vCPU-hours."]}}